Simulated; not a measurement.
{"formula": "CsGdHgSe3", "space_group": "Cmcm", "property": "relaxed structure and ground state", "method": {"name": "PBE", "program": "VASP 6.6.1", "in_general": "The crystal is relaxed with density functional theory in VASP, a plane-wave PAW code, using PBE, a GGA functional, with spin. DFT starts from a learned potential's guess (PET-MAD or PET-OMat) where that lies near the starting structure, and from the starting structure too where the guess goes far. A few collinear magnetic orders are tried wherever a moment survives, and the relaxation keeps the starting symmetry unless such an order lowers it. All this is at 0 K, for perfectly ordered crystals, without zero-point energy, spin–orbit coupling, a Hubbard U or long-range dispersion forces. VASP gives the energies, forces and stresses, and our own optimiser moves the atoms and the cell, with the stress corrected for the finite cutoff."}, "structure": {"cell": {"a": 4.347, "b": 16.365, "c": 11.24}, "sites": [["Cs", "4c", 0, 0.2554, 0.25], ["Gd", "4a", 0, 0, 0], ["Hg", "4c", 0, 0.5442, 0.25], ["Se", "4c", 0, 0.9393, 0.25], ["Se", "8f", 0, 0.3815, 0.5431]], "relaxed_in": "PBE", "starting_structure": "a measured one from the Crystallography Open Database", "before_relaxation": {"space_group": "Cmcm", "cell": {"a": 4.276, "b": 15.877, "c": 11.114}, "sites": [["Cs", "4c", 0, 0.2566, 0.25], ["Gd", "4a", 0, 0, 0], ["Hg", "4c", 0, 0.546, 0.25], ["Se", "4c", 0, 0.9392, 0.25], ["Se", "8f", 0, 0.3772, 0.544]]}}, "values": {"volume_Å3_per_atom": 33.32, "density_g_per_cm3": 6.04, "formation_energy_eV_per_atom": -1.258, "band_gap_eV": 1.26, "least_direct_gap_eV": 1.26, "magnetic_order": "antiferromagnetic", "net_spin_moment_μB_per_formula_unit": 0.0, "largest_atomic_spin_moment_μB": 6.88}, "measured": ["Measured at 153 K: a = 4.276 Å, b = 15.877 Å and c = 11.114 Å (Mitchell et al., Inorganic Chemistry, 2003; COD 4313801). The relaxed volume is 6.0% larger. In the measured cell, the relaxed fractional coordinates put every atom within 0.07 Å of its measured place."], "notes_on_the_results": {"notes": ["Relaxed CsGdHgSe₃: space group Cmcm, 12 atoms in the primitive cell, 33.32 Å³ per atom, 6.04 g/cm³", "Neighbours: Cs has 8 Se (2 at 3.71 and 6 at 3.89 Å). Gd has 6 Se (4 at 2.95 and 2 at 2.98 Å) [GdSe₆ octahedron, angles 85 to 95°]. Hg has 4 Se (2 at 2.62 and 2 at 2.77 Å) [HgSe₄ tetrahedron, angles 103 to 125°]. Se1 has 2 Hg at 2.77 Å, 2 Gd at 2.98 Å and 2 Cs at 3.71 Å. Se2 has 1 Hg at 2.62 Å, 2 Gd at 2.95 Å and 3 Cs at 3.89 Å. The shortest Gd–Hg distance is 3.63 Å.", "Formation energy: −1.258 eV per atom, from bcc Cs (space group Im-3m), hcp Gd (space group P6_3/mmc, antiferromagnetic in PBE, unlike the real metal), simple cubic Hg (space group Pm-3m, not its usual form) and trigonal Se (space group P3_121).", "Magnetism: antiferromagnetic, with no net moment. Spins are opposed in all of the Gd–Gd pairs at 4.35 Å and in all at 5.62 Å. The spins form alternating (112) layers, 3.4 Å apart. The pairs that Se bridges at over 140° are Gd–Se–Gd at 5.62 Å (141°), all opposed. The moments within atomic spheres, whose radii are about 0.4 of each atom's shortest bond and so grow with it, are Gd ±6.88 μB.", "This is the lowest state found from nine collinear starts. On the structure relaxed from parallel spins, rougher runs with fewer k-points give the states these energies in meV per Gd, by the share of Gd–Gd pairs that are opposed: this order (all at 4.35 Å, all at 5.62 Å and half at 8.47 Å), −5.1; all at 4.35 Å, half at 5.62 Å and half at 8.47 Å, −4.7; all at 4.35 Å, none at 5.62 Å and half at 8.47 Å, −3.5; none at 4.35 Å, all at 5.62 Å and all at 8.47 Å, −2.3; parallel, 0. With the full k-points, and relaxed only where that promised a gain, this state lies 4.5 meV per Gd below parallel spins. Relaxing this order promised next to no gain, so its structure is the one to which the parallel start relaxed. The list leaves out further states, from −2.0 up.", "Band gap (PBE): 1.26 eV, direct. That is in the zone of the magnetic cell, which is twice as large as the crystal's primitive cell and folds its bands."]}, "run_times": {"this_calculation": ["VASP, PBE single point, 7 runs (12 atoms, spin-polarised): from 58 s (12 k-points, light settings) to 5.4 min (81 k-points) on 16 vCPUs (AMD EPYC), summing to 19 min.", "VASP, PBE single point, 8 runs (24 atoms, spin-polarised): from 3.1 min (6 k-points, light settings) to 13 min (40 k-points) on 32 vCPUs (AMD EPYC), summing to 46 min.", "The learned potential PET-OMat, finite-difference Hessian to precondition DFT's relaxation (12 atoms): 14 s on 4 vCPUs (AMD EPYC).", "VASP, PBE relaxation (12 atoms, 20 k-points, spin-polarised, 4 steps): 9.4 min on 16 vCPUs (AMD EPYC).", "VASP, PBE single point with band energies (24 atoms, 40 k-points, bands at 103 k-points, spin-polarised): 40 min on 32 vCPUs (Intel Xeon).", "Together these used 54 vCPU-hours."]}}